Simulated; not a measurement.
{"title": "Selective deposition: binding and first reactions of EtOH [ethanol] on methylated amorphous SiO₂ (a model of SiOCH), with 2.8 Si–CH₃ and 1.4 OH per nm²", "notation": "A star marks what is bound to the surface.", "series": [{"series": "Selective deposition: EtOH [ethanol] on each surface", "what_changes": "the surface"}, {"series": "Selective deposition: each inhibitor on methylated amorphous SiO₂ (a model of SiOCH), with 2.8 Si–CH₃ and 1.4 OH per nm²", "what_changes": "the inhibitor"}], "method": {"slab": "The slab was cut from a glass that the learned potential PET-MAD-S 1.6 quenched from the melt, and that r²SCAN+rVV10 relaxed to zero stress. Its lower part is held, and the cut bonds there are capped with H or OH. That potential chose which silanols to condense, and CH₃ then took the place of four of the six OH that were left. One OH lies in the open, and the other is sheltered, on a Si that also bears a CH₃. r²SCAN+rVV10 relaxed that, and found none of a learned potential's annealed forms lower. For this record DFT relaxed all but the 34 held atoms of the slab's 109 (Si₂₉C₄H₂₀O₅₆), in a periodic cell of 12.05 by 12.04 Å at 91° (1.45 nm²) that is 30 Å high.", "dft": "Plane-wave PAW DFT, with a cutoff of 540 eV (around which the plane waves fade out), the Γ point alone, Gaussian smearing of 0.01 eV and a dipole correction. Each gas is one molecule in a box, at the same cutoff. Structures were converged on r²SCAN+rVV10's own forces, to 0.03 eV/Å unless a doubt says otherwise, by our optimiser, in which a learned potential only chooses the next point. Each energy is then a single point with a search for lower electronic states, magnetic ones included. The values in HSE06-D3(BJ), optB88-vdW, rev-vdW-DF2 and ωB97M-V are such single points on r²SCAN+rVV10's structures, and not those methods' own minima or saddles.", "search_for_poses": "Poses of the whole molecule were proposed by the learned potential PET-MAD-S 1.6.0 and another learned potential, from 240 starts and by brief heating. DFT relaxed 7 of the lowest. The bound state is the lowest that stayed whole, of those and of the reactions' own starts, and a lower one may exist.", "search_for_reactions": "The sorts of reaction were chosen by rule, from the molecule's groups and the face's sites. Each was searched with the potential PET-MAD (PET-MAD-S 1.6, learned from r²SCAN without spin), with D3(BJ) added, from many docked starts at a few sites of each kind and from the lowest poses, by climbing from half-made bonds and by driving them. A second search with a learned potential proposed further paths. DFT followed the likeliest paths of the likeliest sorts, going by their tops and by how firmly their products are held. A product is its own path's, and a lower one may lie at another site. A saddle has a negative curvature in DFT, and was followed down on both sides. No barrier was searched for between the gas, the bound state and a path's own start, unless its outcome or doubts say so. A lower path, or another reaction altogether, may exist.", "warnings": "The optimiser's points go through the program's interface for dynamics, which can warn of a trajectory's energy whenever the search jumps to an unrelated structure. A real change of electronic state at a given structure shows against its single point, and is then listed as a doubt.", "states": "All of these are r²SCAN+rVV10's, unless a key names another method. An atom's number is its place in the cell, and a bonded neighbour is any atom within about 1.3 times the sum of the covalent radii, which at a saddle can be a mere contact. Energies count from the surface before the step, with any arriving gas far away. An imaginary wavenumber is from DFT's curvature along a direction that the optimiser's model gave, so its size is a lower limit. A slab's gap and edges are those of the whole thin slab at its k-points, surface states and underside included, so they aren't the material's own. Where a molecule has no bound empty level, its LUMO is a state of its box. The dipole is the whole cell's, and is positive where its positive end is on top. Lists of vibrations hold the other atoms still, and so can give a smaller imaginary one. Positions are those of the molecule and the atoms that hold it, with the vacuum along +z."}, "known_errors": ["This method's transition states missed our check against measurements: r²SCAN+rVV10 put 18 of 19, mostly of small molecules on silicon and metals, lower against the gas than experiments do, and was off by 0.38 eV on average (76% of their mean size, or 3.7 decades in a rate at 250 °C), and rev-vdW-DF2 by 0.30 eV (59%). A second check judged r²SCAN+rVV10's mean errors by pass marks that we fixed beforehand. Its measurements are mostly of small molecules, and its desorptions mostly of weakly bound ones, near 200 K. The 55 free-energy barriers to desorption from metals were 22% off, mostly too high, which passes, but is no better than guessing one value for all (rev-vdW-DF2 was 30% off, mostly too low, and misses). Without Au and Ag r²SCAN+rVV10's error is 32%, which would miss. The 31 on bare oxides and graphite were 18% off, which passes (rev-vdW-DF2 was 29% off, and misses). The 20 prefactors of desorption were 1.5 decades off, mostly too high, which only just passes, but is no better than guessing one value for all. The 16 free-energy barriers to a first reaction on metals were 26% off, mostly too low, which misses (rev-vdW-DF2 was 26% off, mostly too low, and misses). The 14 free-energy barriers to a layer's decomposition on metals were 51% off, mostly too high, which misses, and is no better than guessing one value for all (rev-vdW-DF2 was 50% off, and misses). The worst was four times too high, in a perfect layer that left its fragments no free site, and 3 more layers gave no value. The 10 chances that a precursor reacts at a collision were 4.2 decades off, too high in 8, which misses, and is no better than guessing one value for all (rev-vdW-DF2 was 4.0 decades off, too high in 8, and misses). About half of those references are our estimates from the dose that saturates a face, whereas the calculation is for its best site. The 12 chances that H₂ or CH₄ reacts at a collision with a metal were 1.6 decades off, too high in 12, which passes (rev-vdW-DF2 was 1.0 decades off, too high in 10, and passes). The 43 full layers' densities were 27% off, which misses. On metals the outcome was right for 42 of 43 molecules that react on heating, and 18 of 27 that leave whole, which misses. Another 5 of its slowest cases hadn't ended. No rate was checked for a precursor of Mo, Ru or Hf, on a native oxide, or for any precursor on a layer.", "In r²SCAN+rVV10, 39 bound states moved by 0.02 eV on average (1% of the binding), and by 0.2 eV at most. The tops of 34 fastest reactions moved by 0.11 eV (11% of the barrier): four were lower by 0.1 to 0.5 eV, and three were higher, the worst by 0.8 and 1.2 eV. Once a slower reaction's top fell by 0.5 eV, which made it the fastest. Both searches share their potentials and their rules for sites, so they can miss the same path.", "Outside the rates, energies are electronic ones, extrapolated to no smearing, with no zero-point, thermal or entropy terms and no spin–orbit coupling. They hold for this slab and coverage, and the slab's size wasn't varied for this case.", "The face is one ideal slab, without steps, defects or impurities other than any that its description names, and it carries one such molecule in each cell.", "These are calculated steps on ideal slabs, and no forecast of whether or where a film grows, even where the methods agree. A rule that we built on such steps called 22 of 50 published cases of selective deposition rightly (44%), where always saying “no selectivity” gets 25.", "The SiOCH slab may not be in its lowest form. "], "doubts": ["This is one patch of 1.5 nm² of one glass, whose sites differ from each other and from other patches'. It has strained small rings, and hollows about 5 Å deep. Its methyls are all on top, where a real low-k film also has them inside, and often pores."], "binding": {"value": {"quantity": "adsorption energy, which is negative where it binds. With its sign turned it's the barrier to desorption, if none lies in the way of adsorption", "eV": {"r²SCAN+rVV10": -0.77, "HSE06-D3(BJ)": -0.78, "optB88-vdW": -0.86, "rev-vdW-DF2": -0.73, "ωB97M-V": -0.77}, "agreement": "The slab's 5 methods with dispersion agree on the sign, and span 0.13 eV, or 17% of r²SCAN+rVV10's value."}, "relaxed_poses_above_the_lowest_in_r²SCAN+rVV10_eV": "0.00, 0.01, 0.01, 0.02, 0.03, 0.05, 0.29. These are the relaxations' own energies, before any search for a lower magnetic state.", "held_by": "1 hydrogen bond between its O and the face's H and 1 hydrogen bond between its H and the face's O", "shortest_distances_Å": {"its O to the face's H": 1.7, "its H to the face's O": 2.17}, "states": {"the surface alone": {"bonded_neighbours_Å": {"O73": "Si75 1.61, Si67 1.63", "H107": "O106 0.96"}, "bader_charges_e": {"O73": -1.67, "H107": 0.61}, "gap_eV": {"r²SCAN+rVV10": 6.29, "HSE06-D3(BJ)": 7.33}, "band_edges_from_the_vacuum_eV": {"r²SCAN+rVV10": {"highest_filled": -7.73, "lowest_empty": -1.43}, "HSE06-D3(BJ)": {"highest_filled": -8.57, "lowest_empty": -1.24}}, "dipole_e_Å": -0.13}, "the free molecule": {"bonded_neighbours_Å": {"O112": "H118 0.96, C111 1.43", "H118": "O112 0.96"}, "bader_charges_e": {"O112": -1.11, "H118": 0.56}, "homo_lumo_gap_eV": {"r²SCAN+rVV10": 6.35, "HSE06-D3(BJ)": 6.97}}, "the bound molecule": {"bonded_neighbours_Å": {"O73": "Si75 1.62, Si67 1.64", "H107": "O106 0.98", "O112": "H118 0.96, C111 1.44", "H118": "O112 0.96"}, "bader_charges_e": {"O73": -1.67, "H107": 0.66, "O112": -1.16, "H118": 0.59, "sum over the atoms from the gas": 0.03}, "gap_eV": {"r²SCAN+rVV10": 5.7, "HSE06-D3(BJ)": 6.78}, "dipole_e_Å": -0.06}}, "vibrations": {"method": "r²SCAN+rVV10, harmonic, with imaginary wavenumbers written as negative", "moving_atoms": "C2H7O2", "zero_point_energy_less_the_reactants_eV": 0.06, "wavenumbers_per_cm": [3763, 3292, 3115, 3103, 3062, 3027, 2998, 1522, 1490, 1477, 1444, 1393, 1304, 1287, 1174, 1083, 1058, 1015, 920, 892, 819, 764, 551, 438, 430, 346, 262, 179, 96, 80, 61, 41, 29]}, "positions_Å": "Si67 15.60 -1.77 13.94; O73 14.50 -2.53 14.88; Si75 13.36 -3.56 14.34; O106 11.07 0.87 15.92; H107 12.00 0.55 16.01; C110 14.20 2.39 16.10; C111 14.68 1.00 16.40; O112 13.64 0.08 16.03; H113 13.29 2.62 16.66; H114 13.99 2.51 15.04; H115 14.96 3.12 16.38; H116 15.59 0.77 15.83; H117 14.90 0.88 17.47; H118 13.95 -0.83 16.11"}, "reactions": [{"sort": "condensation of its O–H with the face's O–H group", "equation": "OH* + EtOH → OEt* + H₂O", "reacting_bonds": {"where_the_path's_search_began": "in place of an OH bonded to one Si", "bonds_to_form": ["H118–O106", "Si71–O112"], "bonds_to_break": ["O112–H118", "Si71–O106"]}, "outcome": "One saddle was found on the path. At the path's start the molecule had already made a five-fold adduct with the face. Driven back in DFT, that crossed a saddle at about +0.34 eV in r²SCAN+rVV10, which isn't clearly above the rest of the path.", "clusters": "A value “on a cluster” is the slab's in ωB97M-V, plus the named method's less ωB97M-V's on C2H10O5Si, which is cut from each structure around the reacting atoms, with H on its 3 cut bonds. A gas is its own cluster. Those runs are the DFT code's, all-electron and scalar-relativistic, with the functionals in x2c-TZVPPall with added diffuse functions, and with no counterpoise correction. CCSD(T) is on restricted Hartree–Fock orbitals, with a frozen core and frozen natural orbitals, in x2c-TZVPPall, and MP2 adds the step to x2c-QZVPPall with diffuse functions, without extrapolating. Whatever the cluster leaves out, such as most of a molecule's binding by dispersion, stays the hybrid's. As a test of the cut, the change from r²SCAN+rVV10 to ωB97M-V in the barrier differs by 0.00 eV between cluster and slab, or 0% of that value.", "values": [{"quantity": "barrier, from the bound molecule to the highest saddle", "eV": {"r²SCAN+rVV10": 1.24, "HSE06-D3(BJ)": 1.33, "optB88-vdW": 1.27, "rev-vdW-DF2": 1.22, "ωB97M-V": 1.32}, "agreement": "The slab's 5 methods with dispersion span 0.11 eV, or 9% of r²SCAN+rVV10's value."}, {"quantity": "energy of the highest saddle, from the reactants apart", "eV": {"r²SCAN+rVV10": 0.47, "CCSD(T) on a cluster": 0.63, "HSE06-D3(BJ)": 0.55, "optB88-vdW": 0.41, "rev-vdW-DF2": 0.49, "ωB97M-V": 0.55}, "agreement": "The slab's 5 methods with dispersion agree on the sign, and span 0.14 eV, or 30% of r²SCAN+rVV10's value."}, {"quantity": "reaction energy with all the products on the surface, from the reactants apart", "eV": {"r²SCAN+rVV10": -0.52, "CCSD(T) on a cluster": -0.54, "HSE06-D3(BJ)": -0.52, "optB88-vdW": -0.61, "rev-vdW-DF2": -0.48, "ωB97M-V": -0.53}, "agreement": "The slab's 5 methods with dispersion agree on the sign, and span 0.13 eV, or 25% of r²SCAN+rVV10's value."}, {"quantity": "reaction energy with the by-product in the gas, from the reactants apart", "eV": {"r²SCAN+rVV10": -0.18, "CCSD(T) on a cluster": -0.23, "HSE06-D3(BJ)": -0.2, "optB88-vdW": -0.26, "rev-vdW-DF2": -0.18, "ωB97M-V": -0.22}, "agreement": "The slab's 5 methods with dispersion agree on the sign, and span 0.08 eV, or 44% of r²SCAN+rVV10's value."}, {"quantity": "desorption energy of the by-product, which includes the surface's relaxation afterwards, with no barrier searched for", "eV": {"r²SCAN+rVV10": 0.34, "CCSD(T) on a cluster": 0.31, "HSE06-D3(BJ)": 0.31, "optB88-vdW": 0.35, "rev-vdW-DF2": 0.3, "ωB97M-V": 0.31}, "agreement": "The slab's 5 methods with dispersion agree on the sign, and span 0.05 eV, or 15% of r²SCAN+rVV10's value."}], "states": [{"state": "the path's start", "is": "a minimum", "energy_eV": 0.3, "lengths_Å": {"H118–O106": 1.9, "Si71–O112": 1.9, "O112–H118": 0.97, "Si71–O106": 1.72}, "bonded_neighbours_Å": {"Si71": "O78 1.64, O66 1.69, O65 1.70, O106 1.72, O112 1.90", "O106": "H107 0.96, Si71 1.72", "O112": "H118 0.97, C111 1.46, Si71 1.90", "H118": "O112 0.97"}, "bader_charges_e": {"Si71": 3.35, "O106": -1.41, "O112": -1.26, "H118": 0.64, "sum over the atoms from the gas": 0.01}, "gap_eV": {"r²SCAN+rVV10": 5.77, "HSE06-D3(BJ)": 6.83}, "dipole_e_Å": 0.17}, {"state": "the saddle", "is": "a saddle", "energy_eV": 0.47, "lengths_Å": {"H118–O106": 1.32, "Si71–O112": 1.79, "O112–H118": 1.13, "Si71–O106": 1.86}, "angles_deg": {"O112–H118–O106": 126, "Si71–O106–H118": 76, "H118–O112–Si71": 83, "O106–Si71–O112": 74}, "imaginary_wavenumber_per_cm": 833, "bonded_neighbours_Å": {"Si71": "O78 1.63, O66 1.68, O65 1.68, O112 1.79, O106 1.86", "O106": "H107 0.96, Si71 1.86", "O112": "H118 1.13, C111 1.45, Si71 1.79", "H118": "O112 1.13"}, "bader_charges_e": {"Si71": 3.35, "O106": -1.33, "O112": -1.33, "H118": 0.64}, "gap_eV": {"r²SCAN+rVV10": 6.09, "HSE06-D3(BJ)": 7.14}, "dipole_e_Å": 0.1}, {"state": "the path's end", "is": "a minimum", "energy_eV": -0.52, "lengths_Å": {"H118–O106": 0.96, "Si71–O112": 1.62, "O112–H118": 2.12, "Si71–O106": 3.78}, "bonded_neighbours_Å": {"Si71": "O78 1.60, O65 1.62, O112 1.62, O66 1.65", "O106": "H107 0.96, H118 0.96", "O112": "C111 1.44, Si71 1.62", "H118": "O106 0.96"}, "bader_charges_e": {"Si71": 3.35, "O106": -1.18, "O112": -1.41, "H118": 0.58}, "gap_eV": {"r²SCAN+rVV10": 5.38, "HSE06-D3(BJ)": 6.59}, "dipole_e_Å": -0.43}, {"state": "the surface after the step", "is": "a minimum", "lengths_Å": {"Si71–O112": 1.61}, "bonded_neighbours_Å": {"Si71": "O78 1.61, O112 1.61, O65 1.62, O66 1.65", "O112": "C111 1.43, Si71 1.61"}, "bader_charges_e": {"Si71": 3.35, "O112": -1.42}, "gap_eV": {"r²SCAN+rVV10": 5.9, "HSE06-D3(BJ)": 6.94}, "band_edges_from_the_vacuum_eV": {"r²SCAN+rVV10": {"highest_filled": -7.26, "lowest_empty": -1.37}, "HSE06-D3(BJ)": {"highest_filled": -8.11, "lowest_empty": -1.17}}, "dipole_e_Å": -0.11}, {"state": "the leaving gas", "is": "a molecule of H₂O", "lengths_Å": {"H118–O106": 0.96}, "bonded_neighbours_Å": {"O106": "H107 0.96, H118 0.96", "H118": "O106 0.96"}, "bader_charges_e": {"O106": -1.13, "H118": 0.57}, "homo_lumo_gap_eV": {"r²SCAN+rVV10": 7.22, "HSE06-D3(BJ)": 7.97}}], "vibrations_at_its_top": {"method": "r²SCAN+rVV10, harmonic, with imaginary wavenumbers written as negative", "moving_atoms": "C2H7O2Si", "zero_point_energy_less_the_reactants_eV": -0.02, "wavenumbers_per_cm": [3829, 3123, 3115, 3096, 3041, 3030, 2117, 1510, 1489, 1480, 1408, 1385, 1301, 1258, 1175, 1123, 1069, 953, 894, 819, 729, 669, 657, 636, 535, 464, 366, 274, 254, 239, 179, 140, 109, 76, 54, -827]}, "positions_Å": {"the saddle": "O65 10.72 1.65 13.46; O66 10.66 -0.85 13.90; Si71 10.26 0.59 14.67; O78 8.75 1.18 14.85; O106 10.12 -0.34 16.27; H107 10.30 -1.28 16.15; C110 13.60 1.97 16.73; C111 12.87 1.64 15.45; O112 11.51 1.27 15.76; H113 13.65 1.10 17.39; H114 13.11 2.79 17.26; H115 14.62 2.27 16.49; H116 12.81 2.49 14.78; H117 13.35 0.81 14.93; H118 11.19 0.41 16.43", "the surface after the step": "O65 10.76 1.82 13.41; O66 10.58 -0.79 13.88; Si71 10.31 0.71 14.50; O78 8.77 1.02 14.86; C110 13.13 0.96 17.24; C111 12.60 0.72 15.85; O112 11.18 0.89 15.85; H113 12.68 0.26 17.95; H114 12.90 1.97 17.57; H115 14.21 0.82 17.25; H116 13.05 1.42 15.14; H117 12.84 -0.30 15.52"}}, {"sort": "scission of its O–H bond", "equation": "EtOH → OEt* + H*, by O–H scission, opening one of the face's Si–O bonds", "reacting_bonds": {"where_the_path's_search_began": "with the molecule's H brought to an O atom bonded to two Si, and its O to a Si atom bonded to four O, across the bond between those", "bonds_to_form": ["H118–O89", "O112–Si62"], "bonds_to_break": ["O112–H118", "O89–Si62"]}, "outcome": "One saddle was found on the path.", "clusters": "A value “on a cluster” is the slab's in ωB97M-V, plus the named method's less ωB97M-V's on C2H12O5Si2, which is cut from each structure around the reacting atoms, with H on its 6 cut bonds. A gas is its own cluster. Those runs are the DFT code's, all-electron and scalar-relativistic, with the functionals in x2c-TZVPPall with added diffuse functions, and with no counterpoise correction. CCSD(T) is on restricted Hartree–Fock orbitals, with a frozen core and frozen natural orbitals, in x2c-TZVPPall, and MP2 adds the step to x2c-QZVPPall with diffuse functions, without extrapolating. Whatever the cluster leaves out, such as most of a molecule's binding by dispersion, stays the hybrid's. As a test of the cut, the change from r²SCAN+rVV10 to ωB97M-V in the barrier differs by 0.00 eV between cluster and slab, or 0% of that value.", "values": [{"quantity": "barrier, from the bound molecule to the highest saddle", "eV": {"r²SCAN+rVV10": 0.91, "HSE06-D3(BJ)": 0.93, "optB88-vdW": 0.98, "rev-vdW-DF2": 0.96, "ωB97M-V": 0.97}, "agreement": "The slab's 5 methods with dispersion span 0.07 eV, or 8% of r²SCAN+rVV10's value."}, {"quantity": "energy of the highest saddle, from the reactants apart", "eV": {"r²SCAN+rVV10": 0.14, "CCSD(T) on a cluster": 0.25, "HSE06-D3(BJ)": 0.15, "optB88-vdW": 0.11, "rev-vdW-DF2": 0.23, "ωB97M-V": 0.2}, "agreement": "The slab's 5 methods with dispersion agree on the sign, and span 0.12 eV, or 86% of r²SCAN+rVV10's value."}, {"quantity": "reaction energy with all the products on the surface, from the reactants apart", "eV": {"r²SCAN+rVV10": -0.85, "CCSD(T) on a cluster": -0.86, "HSE06-D3(BJ)": -0.83, "optB88-vdW": -0.8, "rev-vdW-DF2": -0.62, "ωB97M-V": -0.86}, "agreement": "The slab's 5 methods with dispersion agree on the sign, and span 0.24 eV, or 28% of r²SCAN+rVV10's value."}], "states": [{"state": "the saddle", "is": "a saddle", "energy_eV": 0.14, "lengths_Å": {"H118–O89": 1.21, "O112–Si62": 1.75, "O112–H118": 1.2, "O89–Si62": 1.87}, "angles_deg": {"O112–H118–O89": 126, "Si62–O89–H118": 77, "H118–O112–Si62": 83, "O89–Si62–O112": 73}, "imaginary_wavenumber_per_cm": 1053, "bonded_neighbours_Å": {"Si62": "O68 1.64, O56 1.65, O49 1.66, O112 1.75, O89 1.87", "O89": "H118 1.21, Si75 1.62, Si62 1.87", "O112": "H118 1.20, C111 1.45, Si62 1.75", "H118": "O112 1.20, O89 1.21"}, "bader_charges_e": {"Si62": 3.35, "O89": -1.58, "O112": -1.35, "H118": 0.64, "sum over the atoms from the gas": -0.08}, "gap_eV": {"r²SCAN+rVV10": 6.21, "HSE06-D3(BJ)": 7.28}, "dipole_e_Å": 0.0}, {"state": "the path's end", "is": "a minimum", "energy_eV": -0.85, "lengths_Å": {"H118–O89": 0.97, "O112–Si62": 1.61, "O112–H118": 3.19, "O89–Si62": 3.3}, "bonded_neighbours_Å": {"Si62": "O56 1.60, O68 1.60, O112 1.61, O49 1.65", "O89": "H118 0.97, Si75 1.61", "O112": "C111 1.44, Si62 1.61", "H118": "O89 0.97"}, "bader_charges_e": {"Si62": 3.35, "O89": -1.52, "O112": -1.42, "H118": 0.67, "sum over the atoms from the gas": -0.15}, "gap_eV": {"r²SCAN+rVV10": 6.18, "HSE06-D3(BJ)": 7.18}, "dipole_e_Å": -0.16}]}], "rates": {"about": "Rates are by transition-state theory, from each named method's energies on r²SCAN+rVV10's structures, with a value for each temperature. The spread is the range of the methods' logarithms. rev-vdW-DF2 and optB88-vdW are close kin, so their agreement shows little. Gases are ideal, with their translation, rigid rotation, symmetry number and spin. Calculated vibrations are r²SCAN+rVV10's harmonic ones, of the whole molecule and of the surface's light atoms that it engages. A small imaginary one counts as real, and any under 50 cm⁻¹ is raised to that. Estimated vibrations come from a rule of ours, which turns a gas's rigid motions into soft vibrations and is fitted to calculated ones, so their prefactors are only typical ones. On 919 calculated states, most of them outside that fit, it misses the free energy's thermal part by 12% on average (about 13-fold in a rate at 280 °C), and by far more with bulky ligands, so it's shifted to match a like calculated state where there is one. Every site is taken to cover 0.2 nm², to match the calculated one, to ignore its neighbours and to trap each molecule that strikes it while it's empty. Desorption follows from that by detailed balance. “At once” marks a constant over kT/h, about 10¹³ s⁻¹, where this theory fails and no spread is given. A reaction's rate is how fast an unreacted site is converted for good, if that were its only reaction. A product can fall back until its by-product leaves, or until a further step uses it up, which is assumed to take a second. Only the time that a site spends unreacted is counted, so a rate can exceed that step's. The rate includes the wait for a molecule, so it can't exceed the collisions, and methods that all reach that limit may still differ on the barrier. Tunnelling, other conformers and a weakly bound molecule's free gliding are left out, so the spread isn't the whole error. These are single steps on an ideal face, and not rates of growth.", "celsius": [150, 250, 350, 450], "gas_pressure_Pa": 10, "log10_collisions_with_a_site_per_second": [4.6, 4.5, 4.5, 4.5], "the_whole_molecule": {"vibrations": "calculated", "entropy_of_adsorption_J_per_mol_K_at_250_C_and_1_bar": -157, "desorption": {"log10_prefactor_per_second_at_250_C": 16.5, "arrhenius_activation_energy_eV_at_250_C": {"r²SCAN+rVV10": 0.66, "rev-vdW-DF2": 0.61, "optB88-vdW": 0.75, "HSE06-D3(BJ)": 0.66, "ωB97M-V": 0.66}, "log10_rate_constant_per_second": {"r²SCAN+rVV10": [8.6, 10.2, 11.2, 11.9], "rev-vdW-DF2": [9.2, 10.6, 11.5, 12.2], "optB88-vdW": [7.6, 9.3, 10.4, 11.2], "HSE06-D3(BJ)": [8.6, 10.1, 11.1, 11.8], "ωB97M-V": [8.6, 10.2, 11.2, 11.9], "spread": [1.6, 1.3, 1.1, 1.0]}}, "log10_share_of_sites_taken_if_it_did_not_react": {"r²SCAN+rVV10": [-4.1, -5.6, -6.7, -7.4], "rev-vdW-DF2": [-4.6, -6.1, -7.0, -7.7], "optB88-vdW": [-3.0, -4.8, -5.9, -6.8], "HSE06-D3(BJ)": [-4.0, -5.6, -6.6, -7.4], "ωB97M-V": [-4.1, -5.6, -6.7, -7.4], "spread": [1.6, 1.3, 1.1, 0.9]}}, "reactions": [{"equation": "OH* + EtOH → OEt* + H₂O", "vibrations": "calculated and estimated", "over_its_transition_state_from_the_bound_molecule": {"log10_prefactor_per_second_at_250_C": 11.6, "arrhenius_activation_energy_eV_at_250_C": {"r²SCAN+rVV10": 1.16, "rev-vdW-DF2": 1.13, "optB88-vdW": 1.19, "HSE06-D3(BJ)": 1.24, "ωB97M-V": 1.24}, "log10_rate_constant_per_second": {"r²SCAN+rVV10": [-2.2, 0.5, 2.3, 3.6], "rev-vdW-DF2": [-1.9, 0.7, 2.5, 3.7], "optB88-vdW": [-2.5, 0.2, 2.0, 3.4], "HSE06-D3(BJ)": [-3.2, -0.3, 1.6, 3.0], "ωB97M-V": [-3.1, -0.3, 1.6, 3.0], "spread": [1.3, 1.0, 0.9, 0.7]}}, "log10_reverse_rate_constant_per_second": {"r²SCAN+rVV10": [1.6, 3.9, 5.4, 6.5], "rev-vdW-DF2": [1.9, 4.1, 5.6, 6.7], "optB88-vdW": [1.4, 3.6, 5.2, 6.3], "HSE06-D3(BJ)": [0.8, 3.2, 4.8, 6.0], "ωB97M-V": [0.6, 3.0, 4.7, 5.9], "spread": [1.3, 1.1, 0.9, 0.8]}, "desorption_of_its_by_product": "at once", "log10_chance_that_a_colliding_molecule_reacts_before_it_leaves": {"r²SCAN+rVV10": [-10.8, -9.7, -8.9, -8.3], "rev-vdW-DF2": [-11.0, -9.9, -9.1, -8.4], "optB88-vdW": [-10.1, -9.1, -8.4, -7.9], "HSE06-D3(BJ)": [-11.7, -10.4, -9.5, -8.8], "ωB97M-V": [-11.7, -10.4, -9.5, -8.9], "spread": [1.6, 1.3, 1.1, 1.0]}, "log10_rate_per_site_per_second_if_it_were_the_only_reaction": {"r²SCAN+rVV10": [-6.2, -5.2, -4.4, -3.8], "rev-vdW-DF2": [-6.5, -5.4, -4.6, -4.0], "optB88-vdW": [-5.5, -4.6, -3.9, -3.4], "HSE06-D3(BJ)": [-7.2, -5.9, -5.0, -4.4], "ωB97M-V": [-7.2, -5.9, -5.0, -4.4], "spread": [1.7, 1.3, 1.1, 1.0]}}, {"equation": "EtOH → OEt* + H*, by O–H scission, opening one of the face's Si–O bonds", "note": "By r²SCAN+rVV10 at 150 °C its product mostly falls back, so its rate rests on the assumed further step, and would be higher if that is quicker.", "vibrations": "calculated", "over_its_transition_state_from_the_bound_molecule": {"log10_prefactor_per_second_at_250_C": 11.6, "arrhenius_activation_energy_eV_at_250_C": {"r²SCAN+rVV10": 0.8, "rev-vdW-DF2": 0.86, "optB88-vdW": 0.87, "HSE06-D3(BJ)": 0.82, "ωB97M-V": 0.87}, "log10_rate_constant_per_second": {"r²SCAN+rVV10": [2.1, 3.9, 5.1, 6.0], "rev-vdW-DF2": [1.4, 3.4, 4.7, 5.7], "optB88-vdW": [1.3, 3.2, 4.6, 5.6], "HSE06-D3(BJ)": [1.8, 3.7, 5.0, 5.9], "ωB97M-V": [1.3, 3.3, 4.6, 5.6], "spread": [0.8, 0.7, 0.5, 0.4]}}, "log10_reverse_rate_constant_per_second": {"r²SCAN+rVV10": [1.8, 3.9, 5.2, 6.2], "rev-vdW-DF2": [3.3, 5.1, 6.3, 7.1], "optB88-vdW": [2.6, 4.5, 5.8, 6.7], "HSE06-D3(BJ)": [1.8, 3.9, 5.2, 6.2], "ωB97M-V": [1.0, 3.2, 4.7, 5.7], "spread": [2.3, 1.9, 1.6, 1.4]}, "log10_rate_of_first_reaching_its_product_per_site_per_second": {"r²SCAN+rVV10": [-2.0, -1.7, -1.5, -1.4], "rev-vdW-DF2": [-3.2, -2.7, -2.3, -2.0], "optB88-vdW": [-1.7, -1.5, -1.3, -1.2], "HSE06-D3(BJ)": [-2.2, -1.9, -1.6, -1.5], "ωB97M-V": [-2.7, -2.3, -2.0, -1.8], "spread": [1.5, 1.2, 1.0, 0.8]}, "log10_rate_per_site_per_second_if_it_were_the_only_reaction": {"r²SCAN+rVV10": [-3.8, -5.6, -6.8, -7.6], "rev-vdW-DF2": [-6.5, -7.8, -8.6, -9.2], "optB88-vdW": [-4.4, -6.0, -7.1, -7.9], "HSE06-D3(BJ)": [-4.0, -5.7, -6.9, -7.7], "ωB97M-V": [-3.8, -5.5, -6.7, -7.5], "spread": [2.7, 2.3, 1.9, 1.7]}}]}, "run_times": ["placing of the adsorbate's starts, by geometry alone: 3 s on 4 vCPUs (Intel Xeon).", "relaxations with a learned potential, and not DFT, 2 runs (118 atoms): 2 to 41 s each on one shared H100.", "anneals by molecular dynamics, and relaxations with a learned potential, and not DFT, 3 runs (115 to 118 atoms): 37 to 69 s each on one shared H100.", "search for poses with the learned potential PET-MAD-S 1.6.0 and D3 (118 atoms): 1,421 s on 16 vCPUs (AMD EPYC).", "r²SCAN+rVV10 relaxation, with the learned potential PET-MAD choosing the steps, 14 runs (109 to 118 atoms): 35 to 81 s each on 16 vCPUs (AMD EPYC).", "r²SCAN+rVV10 single point, with a search for lower electronic states, 14 runs (109 to 118 atoms): 43 to 60 s each on 16 vCPUs (AMD EPYC).", "r²SCAN+rVV10 relaxation of a molecule in the DFT code, with the learned potential PET-MAD choosing the steps, 2 runs (3 to 9 atoms): 15 to 25 s each on 8 vCPUs (AMD EPYC).", "r²SCAN+rVV10 single point of a molecule in the DFT code, with a search for lower electronic states, 2 runs (3 to 9 atoms): 14 to 20 s each on 8 vCPUs (AMD EPYC).", "search for the step's paths with the learned potential PET-MAD and D3(BJ), 2 runs (118 atoms): 3,138 to 3,879 s each on 16 vCPUs (AMD EPYC).", "first guesses at the step's saddles with the learned potential PET-MAD and D3(BJ), 2 runs (118 atoms): 625 to 696 s each on 16 vCPUs (AMD EPYC).", "searches for saddles and their ends with a learned potential, and not DFT, 6 runs (118 atoms): 33 to 220 s each on one shared H100.", "turning groups about their bonds, with no energies, 2 runs: 2 to 4 s each on 4 vCPUs (AMD EPYC).", "checks of the proposed structures with the learned potential PET-MAD and D3(BJ), 2 runs (118 atoms): 285 to 428 s each on 8 vCPUs (AMD EPYC).", "r²SCAN+rVV10 search for saddles and their ends in the DFT code, with the learned potential PET-MAD choosing the steps, 3 runs (118 atoms): 469 to 1,036 s each on 16 vCPUs (AMD EPYC).", "rev-vdW-DF2 single point of a molecule in the DFT code, with a search for lower electronic states, 2 runs (3 to 9 atoms): 15 to 28 s each on 8 vCPUs (AMD EPYC, Intel Xeon).", "optB88-vdW single point of a molecule in the DFT code, with a search for lower electronic states, 2 runs (3 to 9 atoms): 16 to 29 s each on 8 vCPUs (AMD EPYC, Intel Xeon).", "HSE06-D3(BJ) single point of a molecule in the DFT code, with a search for lower electronic states, 2 runs (3 to 9 atoms): 18 to 30 s each on 8 vCPUs (AMD EPYC, Intel Xeon).", "ωB97M-V single point of a molecule in the DFT code, with a search for lower electronic states, 2 runs (3 to 9 atoms): 31 to 54 s each on 8 vCPUs (AMD EPYC).", "rev-vdW-DF2 single point, with a search for lower electronic states, 2 runs (109 to 118 atoms): 36 to 53 s each on 16 vCPUs (AMD EPYC).", "optB88-vdW single point, with a search for lower electronic states, 2 runs (109 to 118 atoms): 33 to 37 s each on 16 vCPUs (AMD EPYC).", "HSE06-D3(BJ) single point, with a search for lower electronic states, 2 runs (109 to 118 atoms): 15 s each on one H200.", "ωB97M-V single point, with a search for lower electronic states, 2 runs (109 to 118 atoms): 28 to 31 s each on one H200.", "rev-vdW-DF2 single points on 3 structures in the DFT code, with a search for lower electronic states (118 atoms): 117 s on 16 vCPUs (AMD EPYC).", "optB88-vdW single points on 3 structures in the DFT code, with a search for lower electronic states (118 atoms): 107 s on 16 vCPUs (AMD EPYC).", "HSE06-D3(BJ) single points on 3 structures in the DFT code, with a search for lower electronic states (118 atoms): 43 s on one H200.", "ωB97M-V single points on 3 structures in the DFT code, with a search for lower electronic states (118 atoms): 75 s on one H200.", "rev-vdW-DF2 single points on 4 structures in the DFT code, with a search for lower electronic states (118 atoms): 145 s on 16 vCPUs (AMD EPYC).", "optB88-vdW single points on 4 structures in the DFT code, with a search for lower electronic states (118 atoms): 144 s on 16 vCPUs (AMD EPYC).", "HSE06-D3(BJ) single points on 4 structures in the DFT code, with a search for lower electronic states (118 atoms): 58 s on one H200.", "ωB97M-V single points on 4 structures in the DFT code, with a search for lower electronic states (118 atoms): 104 s on one H200.", "r²SCAN+rVV10 force constants by finite differences in the DFT code, 8 runs (109 to 118 atoms): 98 to 802 s each on 16 vCPUs (AMD EPYC).", "r²SCAN+rVV10 force constants by finite differences in the DFT code (9 atoms): 192 s on 8 vCPUs (AMD EPYC).", "single points of a molecule or a capped cluster in HSE06-D3(BJ), ωB97M-V, r²SCAN+rVV10, in a triple-zeta basis, in the DFT code, 11 runs (3 to 21 atoms): 3 to 43 s each on 8 vCPUs (AMD EPYC, Intel Xeon).", "CCSD(T) of a molecule or a capped cluster in a triple-zeta basis, with MP2 in a quadruple-zeta one, in the DFT code, 8 runs (12 to 21 atoms): 23 to 125 s each on 16 vCPUs (AMD EPYC).", "CCSD(T) of a molecule or a capped cluster in a triple-zeta basis, with MP2 in a quadruple-zeta one, in the DFT code, 3 runs (3 to 9 atoms): 11 to 22 s each on 8 vCPUs (AMD EPYC, Intel Xeon)."]}